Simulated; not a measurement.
{"material": "amorphous SiO₂/largely crystalline HfO₂ with an oxide layer of 75% Eu and 25% U", "family": "dipole layers between amorphous silica and largely crystalline hafnia", "design": {"dopant": "Eu", "codopant": "U", "share": 25}, "added_cations_1e14_per_cm2": {"Eu": 5.44, "U": 1.81}, "method": "Learned potentials made this structure. NEP89 quenched the two films, and PET-MAD relaxed them, and then, with every mass set to 25 u, melted the middle of the stack at 5000 K, held it at 3200 K for 4.5 ps, cooled it to 1400 K in 9 ps and then to 100 K, and relaxed it. r²SCAN in VASP at 420 eV (PAW, Γ point, dipole correction) then relaxed it for up to 12 steps, towards 0.12 eV/Å. Atoms tagged 0 stayed where the potentials put them, and those tagged 2 moved as one body. A threshold shift is the vacuum step of a blank, which is the same stack with a layer of HfO₂, less this stack's. The learned potential is poor for open 4f shells, so it melted Y in place of Eu, and only the DFT relaxation tells the two apart. There Eu is trivalent, with its 4f electrons held in the core, so their levels are left out of the gap. Our DFT code has no PAW file of Eu, Gd or Yb with 4f in the core, so VASP calculated these cells. The undoped ones are our DFT code's.", "check_against_measurements": "This method missed its check: for six elements, differences between mean shifts were 0.32 V off, where 0.25 was allowed and predicting no change gives 0.44. That supports a large change's direction, and not its size. The other quantities are unchecked. No measured shift was compared for Eu. No measured shift was compared for U.", "limits": "There is no silicon channel, gate metal or fixed charge, and the layer was put at the interface by hand. The potentials have no explicit long-range electrostatics. PET-MAD's energies favour large dipoles more than r²SCAN's do, so it probably exaggerates differences between layers. The slab's free faces can set its gap. The melt's height is fixed by an assumed volume for each oxide, which the added thickness mostly repeats.", "note": "This is one small glass. Its step scatters from glass to glass by 0.6 to 1.2 V, depending on the layer, so only the mean of many is a prediction. A state's shares are of its weight inside VASP's PAW spheres, and another division would give other shares.", "zero_of_the_shifts": "The blank only adds HfO₂ to HfO₂, which should shift nothing, yet its vacuum step lies 0.26 ± 0.05 V from that of the stack with no layer, for an unknown cause. So the zero of these shifts is unsure by about that much, and those from the blank were mostly more negative than the measured ones.", "threshold_shift_of_all_cells_V": {"mean": -0.337, "standard_error": 0.071, "cells": 123, "mean_from_the_stack_with_no_layer": -0.099}, "r2SCAN": {"vacuum_step_hafnia_less_silica_eV": -0.551, "slab_gap_eV": 1.376, "highest_filled_state_shares": {"O": 0.92, "Si": 0.0, "Hf": 0.08, "U": 0.0, "Eu": 0.0}, "lowest_empty_state_shares": {"O": 0.01, "Si": 0.0, "Hf": 0.0, "U": 0.99, "Eu": 0.0}, "threshold_shift_V": -1.304, "largest_force_left_eV_per_angstrom": 0.952, "dopants": {"Eu": {"effective_coordination_number": 5.7, "oxygen_bond_angstrom": 2.312, "share_of_its_oxygens_on_Si": 0.41, "share_of_its_oxygens_on_Hf": 0.55}, "U": {"effective_coordination_number": 4.47, "oxygen_bond_angstrom": 2.013, "share_of_its_oxygens_on_Si": 0.27, "share_of_its_oxygens_on_Hf": 0.36}}, "Si_O_Si_bridges": 40, "oxygens_on_one_Si": 16, "O_O_bonds": 0}, "structure_from_the_learned_potentials": {"cell_angstrom": [10.5, 10.5, 30.0], "elements": "O O O O O O O O O O Si O O Si O Si O Si Si Si O O Si O Si Si O O O O O O O O O Si Si Si Si O O O O Si Si Si Si O O O O O O Si O Si Si Si O Si Si O O O Si O O O O O O O Hf O O Hf O O O Hf Hf O Hf O Hf Hf Hf Hf O Hf O O Hf O O O Hf Hf Hf O O O O O O O O O O O O Hf Hf O Hf Hf O O O Hf O O Hf O O O O O Hf O O O O O O Hf O O Hf O O O O Hf U Eu O O O Eu O O O Eu O Eu O O O Eu O O O O O U Eu", "tags": "00000010100110011001011100111000000101111111001101010010101110101011111111121122221111221121212211222221111222121122121111112121212212212211222211111111111111111111111", "positions_angstrom": [[5.554, 1.892, 6.401], [6.562, 4.452, 5.893], [10.26, 9.547, 7.838], [0.335, 1.472, 8.957], [4.855, 10.169, 7.765], [3.696, 0.195, 5.425], [0.367, 4.278, 10.594], [0.95, 10.071, 5.512], [10.181, 8.06, 15.588], [6.982, 8.707, 7.866], [5.445, 3.518, 6.695], [5.247, 6.882, 14.196], [2.572, 10.075, 11.891], [2.313, 3.588, 6.329], [0.058, 5.784, 8.104], [4.281, 7.891, 10.261], [6.249, 4.876, 15.817], [0.138, 5.9, 6.49], [1.889, 1.726, 8.561], [5.592, 7.755, 12.835], [4.656, 7.613, 8.671], [2.693, 8.106, 10.144], [5.444, 5.244, 14.437], [9.547, 6.58, 10.698], [2.177, 0.62, 5.885], [10.296, 10.442, 9.167], [9.352, 6.87, 13.332], [9.73, 1.211, 11.864], [8.486, 4.388, 9.736], [8.821, 9.131, 5.808], [3.919, 3.954, 6.237], [5.776, 3.847, 8.285], [0.394, 7.495, 6.14], [2.238, 0.575, 7.493], [6.264, 9.827, 5.625], [5.711, 0.354, 12.509], [7.304, 8.705, 6.253], [3.002, 1.098, 11.463], [9.836, 7.643, 11.966], [7.016, 7.36, 12.305], [8.783, 0.039, 9.77], [6.176, 5.318, 10.336], [1.057, 4.124, 13.697], [1.744, 8.925, 11.138], [7.601, 5.665, 6.335], [6.919, 4.729, 9.089], [5.415, 1.118, 15.385], [5.392, 9.366, 13.066], [7.612, 5.646, 7.958], [2.166, 2.068, 12.464], [9.173, 5.46, 5.889], [7.194, 0.467, 11.882], [2.057, 3.175, 7.876], [10.387, 9.056, 6.296], [0.681, 9.671, 10.221], [5.102, 0.3, 6.281], [9.749, 8.926, 16.908], [5.566, 8.991, 8.631], [8.845, 5.814, 15.692], [8.666, 0.048, 11.39], [9.977, 5.233, 9.65], [7.103, 7.134, 5.798], [4.476, 7.255, 11.721], [1.957, 2.213, 5.462], [8.939, 7.252, 14.882], [1.336, 4.87, 5.979], [5.349, 9.222, 10.232], [6.25, 9.742, 18.444], [9.088, 9.076, 11.921], [0.925, 7.921, 12.099], [2.737, 1.518, 9.916], [4.61, 1.085, 11.589], [3.174, 0.084, 16.954], [4.185, 1.964, 16.003], [8.43, 6.446, 20.915], [1.394, 7.313, 23.043], [8.812, 3.212, 16.871], [3.318, 1.45, 18.516], [8.393, 5.947, 24.519], [10.144, 4.648, 24.148], [4.896, 2.064, 23.046], [4.896, 5.944, 24.515], [10.328, 5.764, 20.422], [8.426, 10.02, 20.407], [10.333, 1.63, 16.518], [7.064, 9.626, 16.621], [6.642, 9.897, 24.145], [6.646, 4.651, 24.146], [8.476, 2.09, 20.851], [6.635, 0.394, 20.342], [6.642, 8.424, 22.753], [5.258, 7.502, 17.09], [1.393, 2.062, 23.047], [1.43, 7.148, 20.932], [1.392, 8.753, 24.568], [8.392, 0.695, 24.522], [4.951, 8.308, 19.248], [10.122, 0.595, 20.436], [10.142, 9.898, 24.146], [3.144, 3.174, 22.761], [10.144, 3.174, 22.76], [8.39, 8.754, 24.565], [4.897, 3.504, 24.572], [3.193, 9.498, 18.74], [9.036, 10.342, 16.418], [4.866, 7.054, 20.955], [0.263, 6.734, 18.645], [4.89, 0.695, 24.518], [10.144, 8.424, 22.756], [3.144, 8.425, 22.756], [4.731, 4.546, 20.346], [8.393, 7.312, 23.04], [3.096, 5.652, 20.533], [8.425, 8.238, 17.567], [4.893, 7.312, 23.041], [3.145, 4.648, 24.148], [1.437, 1.724, 20.939], [1.394, 5.943, 24.516], [1.51, 4.592, 20.375], [6.54, 5.725, 20.482], [9.886, 1.493, 18.605], [6.575, 7.13, 19.161], [1.52, 8.268, 19.16], [7.567, 8.107, 15.185], [8.394, 3.505, 24.572], [1.228, 9.794, 20.407], [10.141, 5.895, 22.56], [5.009, 10.113, 15.908], [8.394, 2.062, 23.047], [4.777, 1.809, 20.827], [1.393, 3.502, 24.575], [3.136, 0.646, 22.561], [6.657, 1.794, 18.865], [3.144, 5.897, 22.561], [10.139, 0.646, 22.562], [3.086, 0.586, 20.396], [4.893, 8.752, 24.569], [6.641, 0.646, 22.561], [8.365, 2.901, 18.897], [4.92, 9.764, 20.637], [1.39, 0.694, 24.52], [6.645, 5.896, 22.558], [6.646, 3.175, 22.758], [3.142, 9.9, 24.146], [0.139, 2.93, 12.56], [7.128, 6.264, 17.245], [6.918, 4.487, 18.849], [9.579, 4.466, 19.134], [1.025, 3.234, 16.787], [2.525, 3.381, 15.277], [1.763, 5.721, 16.07], [3.194, 6.979, 18.912], [2.848, 8.382, 16.367], [4.868, 3.051, 18.784], [6.358, 4.462, 13.376], [7.64, 5.395, 11.855], [6.907, 1.258, 15.985], [9.842, 2.14, 14.613], [1.625, 0.782, 16.025], [7.87, 3.27, 14.853], [5.66, 1.36, 13.813], [3.906, 4.807, 17.404], [0.479, 9.351, 17.822], [8.843, 3.783, 12.851], [3.904, 4.854, 14.636], [3.486, 6.543, 16.554], [10.445, 5.045, 17.136]]}, "structure_after_r2SCAN": {"cell_angstrom": [10.5, 10.5, 30.0], "elements": "O O O O O O O O O O Si O O Si O Si O Si Si Si O O Si O Si Si O O O O O O O O O Si Si Si Si O O O O Si Si Si Si O O O O O O Si O Si Si Si O Si Si O O O Si O O O O O O O Hf O O Hf O O O Hf Hf O Hf O Hf Hf Hf Hf O Hf O O Hf O O O Hf Hf Hf O O O O O O O O O O O O Hf Hf O Hf Hf O O O Hf O O Hf O O O O O Hf O O O O O O Hf O O Hf O O O O Hf U Eu O O O Eu O O O Eu O Eu O O O Eu O O O O O U Eu", "tags": "00000010100110011001011100111000000101111111001101010010101110101011111111121122221111221121212211222221111222121122121111112121212212212211222211111111111111111111111", "positions_angstrom": [[5.554, 1.892, 6.401], [6.562, 4.452, 5.893], [10.26, 9.547, 7.838], [0.335, 1.472, 8.957], [4.855, 10.169, 7.765], [3.696, 0.195, 5.425], [0.438, 4.295, 10.547], [0.95, 10.071, 5.512], [10.628, 8.268, 15.495], [6.982, 8.707, 7.866], [5.445, 3.518, 6.695], [5.496, 6.89, 14.218], [2.631, 10.17, 11.866], [2.313, 3.588, 6.329], [0.058, 5.784, 8.104], [4.366, 7.864, 10.293], [6.754, 5.023, 15.769], [0.138, 5.9, 6.49], [1.889, 1.726, 8.561], [5.746, 7.781, 12.833], [4.656, 7.613, 8.671], [2.791, 8.136, 10.192], [5.737, 5.24, 14.499], [9.679, 6.636, 10.677], [2.177, 0.62, 5.885], [10.296, 10.442, 9.167], [9.544, 6.938, 13.33], [9.881, 1.254, 11.93], [8.523, 4.438, 9.725], [8.821, 9.131, 5.808], [3.919, 3.954, 6.237], [5.776, 3.847, 8.285], [0.394, 7.495, 6.14], [2.238, 0.575, 7.493], [6.264, 9.827, 5.625], [5.789, 0.363, 12.516], [7.304, 8.705, 6.253], [3.164, 1.15, 11.44], [9.965, 7.7, 11.952], [7.162, 7.453, 12.237], [8.819, 0.075, 9.841], [6.183, 5.306, 10.346], [1.364, 4.329, 13.42], [1.831, 8.995, 11.127], [7.601, 5.665, 6.335], [6.919, 4.729, 9.089], [5.864, 1.296, 15.385], [5.479, 9.375, 13.083], [7.612, 5.646, 7.958], [2.514, 2.16, 12.556], [9.173, 5.46, 5.889], [7.33, 0.515, 12.041], [2.057, 3.175, 7.876], [10.387, 9.056, 6.296], [0.757, 9.68, 10.171], [5.102, 0.3, 6.281], [10.306, 9.168, 16.847], [5.566, 8.991, 8.631], [9.343, 5.99, 15.706], [8.786, 0.115, 11.474], [10.022, 5.265, 9.634], [7.103, 7.134, 5.798], [4.597, 7.246, 11.762], [1.957, 2.213, 5.462], [9.349, 7.424, 14.888], [1.336, 4.87, 5.979], [5.427, 9.196, 10.24], [6.902, 10.034, 18.503], [9.233, 9.138, 11.957], [1.048, 7.982, 12.097], [2.732, 1.579, 9.933], [4.779, 1.041, 11.442], [3.733, 0.35, 17.078], [4.75, 2.186, 16.159], [9.066, 6.731, 20.921], [2.031, 7.615, 23.058], [9.406, 3.368, 16.913], [3.845, 1.735, 18.596], [9.03, 6.25, 24.534], [10.781, 4.95, 24.163], [5.533, 2.366, 23.061], [5.533, 6.247, 24.53], [10.966, 6.053, 20.437], [9.049, 10.347, 20.439], [10.888, 1.858, 16.574], [7.588, 9.798, 16.649], [7.279, 10.199, 24.16], [7.283, 4.954, 24.161], [9.102, 2.399, 20.871], [7.265, 0.71, 20.36], [7.279, 8.726, 22.768], [5.918, 7.942, 17.079], [2.03, 2.364, 23.062], [2.067, 7.455, 20.943], [2.029, 9.055, 24.583], [9.029, 0.997, 24.538], [5.578, 8.635, 19.319], [10.75, 0.89, 20.483], [10.779, 10.201, 24.161], [3.782, 3.476, 22.777], [10.781, 3.476, 22.775], [9.028, 9.056, 24.58], [5.534, 3.806, 24.588], [3.815, 9.812, 18.87], [9.574, 10.594, 16.394], [5.481, 7.368, 20.988], [0.837, 7.035, 18.703], [5.527, 0.997, 24.533], [10.781, 8.726, 22.771], [3.781, 8.727, 22.771], [5.382, 4.859, 20.436], [9.03, 7.614, 23.056], [3.753, 5.979, 20.55], [8.99, 8.467, 17.525], [5.53, 7.615, 23.056], [3.782, 4.95, 24.163], [2.064, 1.996, 20.976], [2.031, 6.246, 24.531], [2.177, 4.924, 20.357], [7.172, 6.018, 20.527], [10.548, 1.757, 18.614], [7.15, 7.404, 19.2], [2.106, 8.546, 19.15], [7.991, 8.282, 15.185], [9.032, 3.807, 24.588], [1.783, 10.081, 20.364], [10.778, 6.198, 22.576], [5.557, 10.344, 16.079], [9.031, 2.364, 23.063], [5.412, 2.084, 20.844], [2.03, 3.804, 24.591], [3.773, 0.948, 22.576], [7.296, 2.08, 18.83], [3.781, 6.199, 22.577], [10.776, 0.948, 22.578], [3.702, 0.87, 20.452], [5.53, 9.055, 24.584], [7.278, 0.949, 22.577], [9.0, 3.169, 18.969], [5.59, 10.064, 20.704], [2.028, 0.996, 24.535], [7.282, 6.198, 22.573], [7.283, 3.477, 22.774], [3.779, 10.202, 24.161], [0.394, 3.022, 12.482], [7.62, 6.448, 17.283], [7.593, 4.752, 18.933], [10.243, 4.711, 19.166], [1.601, 3.488, 16.532], [2.922, 3.06, 14.813], [2.38, 6.275, 16.311], [3.815, 7.319, 18.924], [3.407, 8.78, 16.535], [5.436, 3.369, 18.798], [6.556, 4.416, 13.387], [7.761, 5.424, 11.836], [7.462, 1.448, 15.615], [10.502, 2.354, 14.536], [2.213, 1.036, 16.051], [8.369, 3.532, 14.918], [5.481, 1.368, 13.788], [4.818, 5.371, 17.568], [1.065, 9.571, 17.741], [9.16, 3.882, 12.819], [4.248, 4.786, 14.827], [4.141, 6.942, 16.613], [11.052, 5.318, 17.13]]}, "run_times": ["melt and quench of 2 cells with the learned potential PET-MAD, 64 runs (167 atoms): 3,577 to 6,317 s each on 4 vCPUs (AMD EPYC, Intel Xeon).", "r²SCAN relaxation in VASP, 128 runs (167 atoms): 1,064 to 16,756 s each on 16 vCPUs (AMD EPYC, Intel Xeon).", "HSE06 single point in VASP, 4 runs (167 atoms): 1,799 to 2,546 s each on 16 vCPUs (AMD EPYC)."]}